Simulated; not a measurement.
{"formula": "C7H14ClN10O6Pr", "space_group": "P-1", "property": "one free layer's structure and bands, and the energy to peel it off the crystal", "method": {"name": "r²SCAN+rVV10, with HSE06 for the gap that is marked so", "program": "our DFT code", "known_error": "In our tests its exfoliation energies lay within the wide scatter of measurements for three crystals and 35% under the one measurement for a fourth, the gaps of 11 monolayers were on average a fifth narrower than tunnelling spectra give on a substrate (which itself narrows them), and the ionisation energies of three dichalcogenides were within 0.15 eV of the usual values on a substrate, so that with the narrow gaps their affinities came out 0.4 to 0.6 eV too large, while wide-gap BN's ionisation energy was 1.5 eV too small. Those tests were all without HSE06."}, "notes": ["The layers touch through hydrogen atoms and may be held by hydrogen bonds, which hold none of the crystals in our tests.", "Here k is in the reciprocal vectors of the layer's cell.", "The band edges leave out the 4f levels of Pr, which may really lie in the gap and set the ionisation energy or the affinity.", "The layer's values leave out spin–orbit coupling.", "The shortest contact between the crystal's layers is N–H.", "The layer was relaxed with about 14 Å of vacuum between its images, keeping its symmetry, and wasn't tested for distortions or unstable vibrations. Its cell is converged to about 0.3% by its stress, with any steps made between relaxations in fixed cells.", "The space group and the ground state are the bulk crystal's, as are the sizes of the errors in the later notes, though their warnings about the method hold for the layer too.", "The remaining notes are on the crystal's structure and ground state.", "Pr is calculated as trivalent, with its 4f electrons held in the core, so their moment and levels are left out. Its PAW file is pslibrary's, regenerated with an added f projector that was set by agreement with VASP.", "Pr's filled 4f level can really lie above the anions' bands, and narrow the gap greatly.", "The gap in r²SCAN+rVV10 is usually too narrow, unless a real 4f level lies inside it."], "caution": "Some of these results are doubtful; see the notes after them.", "values": {"exfoliation_energy_meV_per_Å2": 33.5, "exfoliation_energy_meV_per_atom": 38, "exfoliation_energy_without_relaxing_the_layer_meV_per_Å2": 44.4, "layer_band_gap_eV": 4.4, "layer_gap_is_direct": null, "layer_least_direct_gap_eV": 4.42, "layer_least_direct_gap_at": "Γ", "layer_band_gap_hse06_eV": 5.51, "layer_ionisation_energy_eV": 6.43, "layer_electron_affinity_eV": 2.03, "layer_magnetic_order_without_4f_moments": "none", "layer_thickness_between_outermost_nuclei_Å": 9.14, "layer_strain_when_freed_percent": {"least": -1.9, "greatest": -0.6}, "layer_spacing_in_the_crystal_Å": 8.52, "shortest_contact_between_layers_Å": 1.86}, "structure": {"free_layer": {"layer_group_in_its_standard_setting": "p-1", "cell": {"a": 9.472, "b": 9.852, "gamma": 114.12}, "columns": ["element", "x", "y", "height_Å"], "atoms": [["Pr", 0.797, 0.0552, -1.017], ["Pr", 0.203, 0.9448, 1.017], ["C", 0.008, 0.5327, -3.238], ["C", 0.4281, 0.5381, -2.782], ["C", 0.3169, 0.9931, -2.51], ["C", 0.8487, 0.6683, -2.349], ["C", 0.9425, 0.7666, -1.194], ["C", 0.3053, 0.6341, -0.989], ["C", 0.4309, 0.779, -0.49], ["C", 0.5691, 0.221, 0.49], ["C", 0.6947, 0.3659, 0.989], ["C", 0.0575, 0.2334, 1.194], ["C", 0.1513, 0.3317, 2.349], ["C", 0.6831, 0.0069, 2.51], ["C", 0.5719, 0.4619, 2.782], ["C", 0.992, 0.4673, 3.238], ["O", 0.0425, 0.1407, -2.294], ["O", 0.2678, 0.0544, -1.394], ["O", 0.5646, 0.8153, -0.938], ["O", 0.9067, 0.8712, -0.862], ["O", 0.048, 0.7396, -0.667], ["O", 0.613, 0.148, -0.31], ["O", 0.387, 0.852, 0.31], ["O", 0.952, 0.2604, 0.667], ["O", 0.0933, 0.1288, 0.862], ["O", 0.4354, 0.1847, 0.938], ["O", 0.7322, 0.9456, 1.394], ["O", 0.9576, 0.8592, 2.294], ["N", 0.1087, 0.637, -4.048], ["N", 0.4454, 0.6436, -3.735], ["N", 0.0073, 0.4003, -2.968], ["N", 0.4602, 0.4196, -2.892], ["N", 0.8857, 0.5423, -2.615], ["N", 0.8826, 0.3319, -2.174], ["N", 0.8092, 0.4134, -1.95], ["N", 0.4151, 0.3472, -1.716], ["N", 0.364, 0.5347, -1.575], ["N", 0.358, 0.414, -0.914], ["N", 0.642, 0.586, 0.914], ["N", 0.636, 0.4653, 1.575], ["N", 0.5849, 0.6528, 1.716], ["N", 0.1908, 0.5866, 1.95], ["N", 0.1174, 0.6681, 2.174], ["N", 0.1143, 0.4577, 2.615], ["N", 0.5398, 0.5804, 2.892], ["N", 0.9927, 0.5997, 2.968], ["N", 0.5546, 0.3564, 3.735], ["N", 0.8913, 0.363, 4.048], ["H", 0.4949, 0.6244, -4.569], ["H", 0.2133, 0.6325, -4.173], ["H", 0.1122, 0.7404, -4.001], ["H", 0.2827, 0.0283, -3.449], ["H", 0.5079, 0.7519, -3.432], ["H", 0.8646, 0.7364, -3.246], ["H", 0.0805, 0.2381, -2.715], ["H", 0.4419, 0.0282, -2.502], ["H", 0.2608, 0.8728, -2.419], ["H", 0.7266, 0.6253, -2.081], ["H", 0.1278, 0.1189, -1.958], ["H", 0.2364, 0.6614, -1.726], ["H", 0.3414, 0.1614, -1.361], ["H", 0.2292, 0.5764, -0.171], ["H", 0.7708, 0.4236, 0.171], ["H", 0.6586, 0.8386, 1.361], ["H", 0.7637, 0.3386, 1.726], ["H", 0.8722, 0.8811, 1.958], ["H", 0.2734, 0.3747, 2.081], ["H", 0.7392, 0.1272, 2.419], ["H", 0.5581, 0.9718, 2.502], ["H", 0.9195, 0.7619, 2.715], ["H", 0.1355, 0.2636, 3.246], ["H", 0.4921, 0.2481, 3.432], ["H", 0.7173, 0.9717, 3.449], ["H", 0.8878, 0.2596, 4.001], ["H", 0.7867, 0.3674, 4.173], ["H", 0.5051, 0.3756, 4.569], ["Cl", 0.687, 0.988, -3.608], ["Cl", 0.313, 0.012, 3.608]], "relaxed_in": "r²SCAN+rVV10"}, "bulk_crystal": {"cell": {"a": 8.941, "b": 9.946, "c": 9.567, "alpha": 66.59, "beta": 72.77, "gamma": 86.95}, "sites": [["Pr", "2i", 0.1038, 0.0637, 0.1656], ["C", "2i", 0.0759, 0.7952, 0.5419], ["C", "2i", 0.1224, 0.7707, 0.0226], ["C", "2i", 0.1585, 0.6675, 0.6345], ["C", "2i", 0.2385, 0.6734, 0.0971], ["C", "2i", 0.3005, 0.0302, 0.5853], ["C", "2i", 0.3234, 0.5626, 0.4419], ["C", "2i", 0.3731, 0.5526, 0.909], ["O", "2i", -0.0202, 0.8543, 0.6209], ["O", "2i", 0.0855, 0.7503, 0.9157], ["O", "2i", 0.0684, 0.8688, 0.0722], ["O", "2i", 0.115, 0.8342, 0.3932], ["O", "2i", 0.1692, 0.069, 0.6883], ["O", "2i", 0.2838, 0.1278, 0.8915], ["N", "2i", 0.1136, 0.4318, 0.6276], ["N", "2i", 0.1922, 0.4224, 0.1309], ["N", "2i", 0.1842, 0.3595, 0.5452], ["N", "2i", 0.1998, 0.561, 0.5649], ["N", "2i", 0.241, 0.3452, 0.0484], ["N", "2i", 0.2752, 0.5539, 0.0466], ["N", "2i", 0.3139, 0.435, 0.4289], ["N", "2i", 0.3539, 0.42, 0.9098], ["N", "2i", 0.4376, 0.6711, 0.355], ["N", "2i", 0.468, 0.6663, 0.7909], ["H", "2i", 0.0845, 0.6108, 0.7564], ["H", "2i", 0.1567, 0.1761, 0.6289], ["H", "2i", 0.1856, 0.6272, 0.226], ["H", "2i", 0.2381, 0.1039, 0.8216], ["H", "2i", 0.2663, 0.7121, 0.6374], ["H", "2i", 0.2717, 0.0331, 0.4812], ["H", "2i", 0.3462, 0.7397, 0.0673], ["H", "2i", 0.3284, 0.9204, 0.6539], ["H", "2i", 0.3809, 0.0776, 0.8886], ["H", "2i", 0.4021, 0.107, 0.547], ["H", "2i", 0.407, 0.7755, 0.334], ["H", "2i", 0.447, 0.3607, 0.2913], ["H", "2i", 0.4978, 0.7501, 0.8153], ["H", "2i", 0.4798, 0.3422, 0.7377], ["Cl", "2i", 0.4219, 0.0409, 0.1806]], "relaxed_in": "r²SCAN+rVV10", "starting_structure": "a measured one from the Crystallography Open Database"}}, "ground_state": {"method": "r²SCAN+rVV10", "program": "our DFT code", "energy_above_hull_meV_per_atom": 208, "magnetic_order_without_4f_moments": "none"}, "notes_on_the_results": {"notes": ["The layer changes its shape when it's freed, with atoms moving by up to 1.8 Å.", "The layer's gap comes out indirect, with its valence top at k = (0.5, −0.5) and its conduction bottom at a point near k = (0.17, 0.17), but by under 0.1 eV, too little for the method to settle.", "In HSE06, by our DFT code, at the same positions and without spin–orbit coupling, the layer's gap is 5.51 eV, direct or nearly so. The crystal's gap in HSE06 is 5.33 eV.", "The remaining notes are on the crystal's structure and ground state.", "The crystal's relaxation moved far from the starting structure."]}, "run_times": {"this_property": ["Our DFT code, r²SCAN+rVV10 single point, 19 runs (78 atoms): from 14 s to 25 s (both of those: 36 k-points) on 16 vCPUs (AMD EPYC), summing to 6.4 min.", "Our DFT code, r²SCAN+rVV10 relaxation in a fixed cell, 11 runs (78 atoms): from 54 s (36 k-points, 13 steps) to 2.0 min (9 k-points, cell with vacuum, 25 steps) on 16 vCPUs (AMD EPYC), summing to 16 min.", "Our DFT code, r²SCAN+rVV10 single point with band energies, 2 runs (78 atoms, 9 k-points, cell with vacuum): 51 s (bands at 30 k-points) and 56 s (bands at 38 k-points) on 16 vCPUs (AMD EPYC).", "Our DFT code, HSE06 single point with band energies, 2 runs (78 atoms): 4.5 min (8 k-points, bands at 1 k-point) and 13 min (4 k-points, bands at 2 k-points, cell with vacuum) on 32 vCPUs (AMD EPYC).", "Together these used 16 vCPU-hours."]}}